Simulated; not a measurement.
{"formula": "Sm2SiO4Se", "space_group": "Pbcm", "property": "band gap", "method": {"name": "HSE06, without phonons or spin–orbit coupling", "program": "our DFT code", "known_error": "In our tests on six semiconductors with 4f electrons in the core, HSE06's gap was narrower than the measured one, mostly an edge of absorption, by 0.35 eV on average and by up to 0.6."}, "notes": ["Real 4f levels can lie within the gap, and absorb light below it.", "Coordinates of k are in the reciprocal axes of the conventional cell.", "The remaining notes are on the crystal's structure and ground state.", "Sm is calculated as trivalent, with its 4f electrons held in the core, so their moment and levels are left out. Its PAW file is pslibrary's, regenerated with an added f projector that was set by agreement with VASP.", "Sm's empty 4f level may really lie below the conduction band, and narrow the gap."], "values": {"band_gap_eV": 3.66, "gap_type": "indirect", "valence_top_at": "Γ", "conduction_bottom_at": "zone-boundary point k = (0.5, 0, 0)", "least_direct_gap_eV": 3.69, "least_direct_gap_at": "Γ"}, "structure": {"cell": {"a": 6.123, "b": 7.093, "c": 10.937}, "sites": [["Sm", "4c", 0.1079, 0.25, 0], ["Sm", "4d", 0.3705, 0.5332, 0.25], ["Si", "4c", 0.612, 0.25, 0], ["O", "8e", 0.2285, 0.573, 0.0323], ["O", "8e", 0.449, 0.2362, 0.6185], ["Se", "4d", 0.0773, 0.8842, 0.25]], "relaxed_in": "r²SCAN", "starting_structure": "a calculated one from the Materials Project"}, "ground_state": {"method": "r²SCAN", "program": "our DFT code", "energy_above_hull_meV_per_atom": 0, "band_gap_eV": 3.13, "magnetic_order_without_4f_moments": "none"}, "run_times": {"this_property": ["Our DFT code, HSE06 single point with band energies (32 atoms, 18 k-points, bands at 6 k-points): 6.2 min on 16 vCPUs (AMD EPYC)."]}}